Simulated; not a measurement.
{"formula": "Ti3Pd4Sn", "space_group": "Pmma", "property": "magnetic ground state among collinear orders", "method": {"name": "r²SCAN", "program": "dft", "known_error": "On metals with no moment on V to Ni or in an f shell in our tests, it told rightly whether a magnet has a net moment or is an antiferromagnet in 4 of 7, gave moments to 7 of 18 that have no magnetic order, and made weak magnets' moments several times too large. Its competing phases and elements may have used any of our builds. Put on one zero, their energies agreed within 0.13 meV per atom in nine of ten, but about one magnetic run in fifty ended in another state."}, "notes": ["The moments are spins alone, and a site's is that within a sphere whose radius is about 0.4 of its atom's shortest bond.", "A label such as Ti1 counts that element's sites, in the structure's order.", "The values with spin–orbit coupling rest on a further run, with no atom moved and the spins started along c. All the others leave it out.", "r²SCAN can give a metal moments that are too large, or that the real one lacks, and can choose the wrong order."], "caution": "Some of these results are doubtful; see the notes after them.", "values": {"magnetic_order": "antiferromagnetic", "kind_of_order_is_decided_in_this_method": true, "net_moment_μB_per_formula_unit": 0.0, "site_moments_μB": {"Ti1": [0.55, -0.55], "Ti2": [0.73, -0.73], "Ti3": [0.44, -0.44]}, "with_spin_orbit": {"sizes_of_spin_moments_μB": {"Ti": {"from": 0.45, "to": 0.73}}}, "without_it_on_the_same_k_points": {"sizes_of_spin_moments_μB": {"Ti": {"from": 0.46, "to": 0.74}}}, "list_of_orders": [{"order": "parallel spins (0.4 to 0.9 μB on Ti)", "energy_meV_per_magnetic_atom": 0}, {"order": "spins opposed in half of the Ti2–Ti3 pairs at 2.89 Å, all of the Ti1–Ti2 pairs at 3.69 Å, all of the Ti3–Ti3 pairs at 4.74 Å, all at 4.78 Å and all of the Ti1–Ti1 pairs at 5.78 Å", "energy_meV_per_magnetic_atom": 0.7}, {"order": "spins opposed in all of the Ti1–Ti2 pairs at 3.69 Å and all of the Ti1–Ti1 pairs at 5.78 Å (0.7 μB on only 2/3 of the Ti)", "energy_meV_per_magnetic_atom": 1.7}]}, "structure": {"cell": {"a": 9.31, "b": 5.734, "c": 4.813}, "sites": [["Ti", "2a", 0, 0, 0], ["Ti", "2e", 0.25, 0, 0.3976], ["Ti", "2f", 0.25, 0.5, 0.4072], ["Pd", "4h", 0, 0.2431, 0.5], ["Pd", "4k", 0.25, 0.2425, 0.8809], ["Sn", "2b", 0, 0.5, 0]], "relaxed_in": "r²SCAN", "starting_structure": "a calculated one from the Alexandria database"}, "ground_state": {"method": "r²SCAN", "program": "dft", "energy_above_hull_meV_per_atom": 89}, "notes_on_the_results": {"notes": ["By their coarse meshes of k-points, the list's energies can be several meV off.", "Spins are opposed in half of the Ti2–Ti3 pairs at 2.87 Å and in none of the Ti1–Ti2 pairs at 3.01 Å.", "This is the lowest state found from 35 collinear starts. The list's distances and energies, per Ti, are from rougher runs with fewer k-points, on the structure relaxed from parallel spins. The order that ends lowest has half of Ti2–Ti3 at 2.89 Å, all of Ti1–Ti2 at 3.69 Å, none of Ti3–Ti3 at 4.74 Å, all at 4.78 Å and all of Ti1–Ti1 at 5.78 Å opposed. With the two compared states relaxed and with the full k-points, this state lies 4.3 meV per Ti below parallel spins. The list leaves out further states, from +2.4 up.", "In its magnetic order, a distortion shifts atoms by up to 0.04 Å, which is averaged out in the structure that is given."]}}